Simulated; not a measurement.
{"formula": "CrV2MoO6", "space_group": "R3", "property": "band gap and magnetic moments under pressure", "method": {"name": "r²SCAN+U (U = 1 eV on Cr, 1 eV on V and 2.7 eV on Mo), from cells of slightly less and more volume with the shape and atoms relaxed, at 0 K", "program": "our DFT code", "known_error": "In our tests of r²SCAN on nine mostly stiff crystals without moments, the gap's dE/d ln V was on average 1.0 eV from the measured one and its dE/dP 7 meV per GPa, though a soft crystal's error per GPa can be many times that, and those tests say nothing of a magnet's slopes."}, "notes": ["The remaining notes are on the crystal's structure and ground state.", "In r²SCAN+U, our DFT code puts Mo₂O₃, of which our lists have no measured sample, 0.2 eV per Mo below a mixture of Mo and MoO₂, with the metal at its fitted energy. VASP, whose U acts on other orbitals, puts it 0.1 eV above. So the energy of a reaction in which trivalent Mo changes its valence is unsure by a few tenths of an eV per Mo, which can bear on the energy above the hull.", "The gap in r²SCAN+U may be too narrow, but a U on Mo or W can also open a gap in a crystal that is really a metal.", "r²SCAN+U can choose the wrong magnetic order, or give one to a crystal that really has none."], "values": {"gap_slope_with_pressure_meV_per_GPa": -7.6, "gap_slope_with_log_volume_eV": 1.67, "least_direct_gap_slope_with_log_volume_eV": 2.14, "log_moment_slope_with_log_volume": 0.36, "hydrostatic_bulk_modulus_GPa": 218}, "structure": {"cell": {"a": 5.084, "c": 14.056}, "sites": [["Cr", "3a", 0, 0, 0], ["V", "3a", 0, 0, 0.1971], ["V", "3a", 0, 0, 0.6958], ["Mo", "3a", 0, 0, 0.4992], ["O", "9b", 0.0176, 0.3495, 0.2661], ["O", "9b", 0.0423, 0.6806, 0.7618]], "relaxed_in": "r²SCAN+U (U = 1 eV on Cr, 1 eV on V and 2.7 eV on Mo)", "starting_structure": "a calculated one from the Alexandria database"}, "ground_state": {"method": "r²SCAN+U", "program": "our DFT code", "energy_above_hull_meV_per_atom": 15, "band_gap_eV": 1.26, "magnetic_order": "antiferromagnetic"}, "notes_on_the_results": {"notes": ["With 2% less and more volume (steps of 0.02 in ln V), and the shape and atoms relaxed, in the same magnetic order, the pressure changes by +4.55 and −4.19 GPa, which is a bulk modulus of 218 GPa. Each 1% of volume changes a by 0.35% and c by 0.31%.", "The r²SCAN+U gap changes by −34 meV when squeezed and by +32 meV when stretched, so dE/d ln V is 1.67 eV and dE/dP is −7.6 meV per GPa.", "The least direct gap changes by −44 meV when squeezed and by +41 meV when stretched, so its dE/d ln V is 2.14 eV and its dE/dP is −9.8 meV per GPa.", "The integral of the spin density's size, which is 0.96 μB per atom, changes by −0.74% when squeezed and by +0.71% when stretched, so d ln m/d ln V is 0.36."]}, "run_times": {"this_property": ["Our DFT code, r²SCAN+U relaxation in a fixed cell, 5 runs (20 atoms, 242 k-points, spin-polarised): from 22 s (1 step) to 43 s (5 steps) on 16 vCPUs (AMD EPYC), summing to 2.6 min.", "Our DFT code, r²SCAN+U single point with band energies, 3 runs (20 atoms, 242 k-points, bands at 37 k-points, spin-polarised): 23 to 25 s each on 16 vCPUs (AMD EPYC), summing to 72 s.", "Together these used 62 vCPU-minutes."]}}